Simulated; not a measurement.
{"formula": "Ta3Nb2Fe2", "space_group": "I4/mmm", "property": "optical response and colour of a metal", "method": {"name": "r²SCAN", "program": "dft", "known_error": "In our tests on 21 metals, its reflectance near 633 nm missed the measured one by 4 percentage points in the median, but by 19 to 28 in copper, TiN and AuAl₂, and in an earlier test by 38 in VN."}, "notes": ["The spectrum is that of independent particles, without local fields or spin–orbit coupling. The free electrons' damping isn't calculated, but taken as 0.1 eV. The transitions between bands are smeared by 0.1 eV, and their lifetimes, which would smooth peaks and dips, are left out.", "A reflectance is a flat surface's at normal incidence, and the colour is that of its mirror reflection in daylight. They and ε are means over polarisations. The film is free-standing and has that mean ε, and the sunlight is AM1.5G. The sphere is far smaller than the wavelength, and a value for a range is a mean over photon energy.", "These are the figures of the magnetic order that is given, and can change much with that order. The plasma energy and colour can be far off if the moments are false.", "The lowest plasmon is taken as the first energy at which ε₁ rises through zero with an ε₂ under 2, or under 5 if that zero is sharp. The strongest peak of energy loss can lie far higher. Over 8 eV ε₁ often grazes zero, so the plasmon can be many eV wide, and another zero could have counted. Its energy hasn't been tested against measurement.", "The remaining notes are on the crystal's structure and ground state.", "r²SCAN puts the magnetic metals Cr, Fe and Co too low in energy beside many of their compounds, so one that has been made can seem unstable, most of all where that element is among its competing phases.", "r²SCAN can give a metal moments that are too large, or that the real one lacks, and can choose the wrong order."], "structure": {"cell": {"a": 3.172, "c": 22.163}, "sites": [["Ta", "2a", 0, 0, 0], ["Ta", "4e", 0, 0, 0.1343], ["Nb", "4e", 0, 0, 0.2869], ["Fe", "4e", 0, 0, 0.434]], "relaxed_in": "r²SCAN", "starting_structure": "a calculated one from the Alexandria database"}, "values": {"unscreened_plasma_energy_of_free_electrons_eV": 4.16, "least_unscreened_plasma_energy_over_polarisations_eV": 2.81, "polarisation_of_plasmon_and_onset": "across c", "lowest_plasmon_eV": 20.92, "interband_onset_eV": null, "reflectance_percent": {"450 nm": 56, "550 nm": 63, "633 nm": 62, "650 nm": 63}, "permittivity_at_633_nm": {"ε1": -4.3, "ε2": 30}, "interband_ε2": {"0.5 eV": 107, "0.75 eV": 85, "1 eV": 68, "1.25 eV": 49, "1.5 eV": 34, "2 eV": 30, "3 eV": 16, "5 eV": 15}, "plasmonic_quality_−ε1/ε2_at_633_nm": 0.14, "colour_CIELAB": {"L*": 83, "a*": 0, "b*": 5, "C*": 5}, "sunlight_absorbed_by_an_opaque_piece_percent": 34, "daylight_through_a_10_nm_film_percent": 16, "width_of_hyperbolic_range_eV": 0.0, "absorption_of_a_small_sphere_in_water_um2_per_um3": {"400 to 700 nm": 12, "700 to 1350 nm": 3.4}, "mean_interband_ε2_from_800_to_2500_nm": 67}, "ground_state": {"method": "r²SCAN", "program": "dft", "energy_above_hull_meV_per_atom": 50, "magnetic_order": "antiferromagnetic"}, "notes_on_the_results": {"notes": ["The free electrons' plasma energy is 4.16 eV (4.7 across c and 2.8 along c). The plasmon is given for light polarised across c, where the crystal conducts best. That polarisation's ε₁ first rises through zero at 3.59 eV, but with an ε₂ of 15 that is too damped to count as a plasmon. The lowest zero that is sharp, or has little loss, is the plasmon at 20.92 eV.", "For light polarised across c, the ε₂ of the transitions between bands is already over 1 at 0.3 eV, the lowest energy that is looked at, so no onset is given. A clear window, in which it stays under 1 just above the plasmon, is looked for only where the plasmon lies under 5 eV.", "At 633 nm, depending on the polarisation, it reflects 64% across c and 59% along c, a contrast of 6 points by the unrounded values.", "The absorption of a small sphere of it in water has no strong, clear peak between 0.5 and 5 eV, but rises to 35 μm² per μm³ by 5 eV. The sphere's plasmon needs ε₁ near −3.5 and a small ε₂.", "From 0.3 eV, the lowest energy that is looked at, to 1.04 eV, ε₁ is negative for one polarisation and positive for another, and that is the widest of several such stretches. But to count as hyperbolic it has to be larger in size than ε₂ in both, and no such range is 0.05 eV wide. Within that stretch it comes nearest at 0.47 eV, where ε is −32 + 122i across c and 33 + 124i along c."]}, "run_times": {"this_property": ["r²SCAN single point with independent-particle optics (7 atoms, 1,024 k-points, 512-point k-mesh for the optics, 120 bands, k·p interpolation between the k-points, spin-polarised): 3.4 min on 4 vCPUs (AMD EPYC)."]}}